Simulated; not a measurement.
{"conductor": "Al3Sc (L12)", "space_group": "Pm-3m (221)", "shape": "a free-standing (111) film", "atoms_in_the_bare_cut's_repeat": "Al30Sc10", "nominal_thickness_nm_at_r²SCAN's_lattice": 2.36, "series": ["The (111) films of Al3Sc (L12)"], "about": "The ballistic conductance counts the channels that are open along the current, with the atoms at rest. It's the most that this perfect periodic structure could pass, with ideal contacts, and isn't a resistivity: a real line conducts far less once it's longer than a mean free path, and roughness can scatter its surface's states most.", "method": "Plane-wave PAW DFT in VASP, in r²SCAN, PBEsol and RPBE, at 450 eV, with the datasets Al and Sc_sv, about 15 Å of vacuum and no dipole correction. The structure is r²SCAN's, and in PBEsol and RPBE it's scaled evenly to that method's own bulk volume, without being relaxed again. The self-consistent run, which gives the work function, has a Gaussian smearing of 0.06 eV, and k-points that span 60 Å or more. In its fixed potential we took the bands and their slopes at 30 k-points in r²SCAN. Our own script then continued each level linearly across its cell of that mesh, found the chemical potential at 300 K, and averaged the number of open channels over the electrons' energies. The bulk's values are calculated likewise, along the same direction. The nominal thickness is that of a layer that holds the conductor's atoms at the bulk's mean volume for an atom. The excess energy is at 0 K, over as much of the bulk crystal as its atoms make. 1 fΩ m² is 10⁻¹⁵ Ω m², and one quantum is 77.5 µS.", "structure_found_by": "It's a flat cut through the crystal. It keeps r²SCAN's bulk lattice along its plane, in the shortest repeat. PBEsol relaxed all its atoms, both as cut and from a shaken start with no symmetry. The shaken one ended no lower, to within 11 meV, so r²SCAN then relaxed the other. Longer repeats and other packings weren't searched, so it needn't be the lowest form, and a real film might reconstruct or break up. r²SCAN's relaxation has 0.1 eV of smearing, and k-points that span 40 Å or more. With those it also tried a start with parallel moments and one with mixed signs. No moment of 0.1 μB stayed that lowers the cell by 3 meV, so the final runs start with no spin.", "tests": "Our sums gave free electrons' exact conductance within 1% in one, two and three dimensions, but they can miscount at a node or a small gap, usually upwards, unless the mesh there is very fine. Several metals' bulk conductances are within about 1% of those that a second code, our DFT code, gave by another method, and CoSi's and CuAl2's within 3%. A finer mesh moved most tested bulks' by at most about 1%. In seven films, of Cu, Ru, Mo, NiAl, MoP, CoSi and NbAs, a cutoff of 600 eV, 5 Å more vacuum, denser k-points or a finer mesh for the bands moved r²SCAN's conductance by at most 1.1%, its excess energy by 0.4% and its work function by 0.03 eV (0.7%). ", "lab_check": "The conductance hasn't been checked against measurements. The work functions missed our check, on 24 clean faces of ten elements, in films of 1.5 nm or more, against Derry, Kern and Worth's recommended values (as arXiv:1902.07811 quotes them). On average r²SCAN's were 0.28 eV (5.9%) off, PBEsol's 0.20 eV (4.2%) and RPBE's 0.41 eV (8.7%), mostly too low, where our mark was 5%. Their changes between faces were 38 to 43% off, against a mark of 35%, though about 89% had the right sign.", "results": {"r²SCAN": {"ballistic_conductance_along": {"[10-1]": {"in_quanta_of_2e2_over_h_per_nm_of_width": 12.1, "per_area_of_the_cross_section_per_fOhm_m2": 0.397, "the_bulk's_per_fOhm_m2": 0.571, "over_the_bulk's": 0.696, "quanta_with_the_chemical_potential_shifted_by_eV": {"-0.2": 12.4, "-0.1": 12.0, "+0.1": 11.0, "+0.2": 10.1}}, "[1-21]": {"in_quanta_of_2e2_over_h_per_nm_of_width": 11.9, "per_area_of_the_cross_section_per_fOhm_m2": 0.39, "the_bulk's_per_fOhm_m2": 0.562, "over_the_bulk's": 0.694, "quanta_with_the_chemical_potential_shifted_by_eV": {"-0.2": 12.5, "-0.1": 12.0, "+0.1": 10.8, "+0.2": 9.95}}}, "density_of_states_at_the_chemical_potential_per_eV_and_atom_of_the_conductor": 0.357, "the_bulk's_density_of_states": 0.291, "work_function_eV": 4.37, "excess_energy_eV_per_atom": 0.122, "excess_energy_per_nominal_surface_J_m2": 1.35}, "PBEsol": {"lengths_scaled_by": 0.9967, "ballistic_conductance_along": {"[10-1]": {"in_quanta_of_2e2_over_h_per_nm_of_width": 12.1, "per_area_of_the_cross_section_per_fOhm_m2": 0.4, "the_bulk's_per_fOhm_m2": 0.576, "over_the_bulk's": 0.693, "quanta_with_the_chemical_potential_shifted_by_eV": {"-0.2": 12.6, "-0.1": 11.9, "+0.1": 11.0, "+0.2": 10.7}}, "[1-21]": {"in_quanta_of_2e2_over_h_per_nm_of_width": 12.0, "per_area_of_the_cross_section_per_fOhm_m2": 0.395, "the_bulk's_per_fOhm_m2": 0.567, "over_the_bulk's": 0.696, "quanta_with_the_chemical_potential_shifted_by_eV": {"-0.2": 12.7, "-0.1": 12.0, "+0.1": 10.8, "+0.2": 10.6}}}, "density_of_states_at_the_chemical_potential_per_eV_and_atom_of_the_conductor": 0.386, "the_bulk's_density_of_states": 0.31, "work_function_eV": 4.36, "excess_energy_eV_per_atom": 0.125, "excess_energy_per_nominal_surface_J_m2": 1.39}, "RPBE": {"lengths_scaled_by": 1.0122, "ballistic_conductance_along": {"[10-1]": {"in_quanta_of_2e2_over_h_per_nm_of_width": 12.2, "per_area_of_the_cross_section_per_fOhm_m2": 0.397, "the_bulk's_per_fOhm_m2": 0.562, "over_the_bulk's": 0.707, "quanta_with_the_chemical_potential_shifted_by_eV": {"-0.2": 12.6, "-0.1": 11.8, "+0.1": 11.0, "+0.2": 10.4}}, "[1-21]": {"in_quanta_of_2e2_over_h_per_nm_of_width": 12.1, "per_area_of_the_cross_section_per_fOhm_m2": 0.391, "the_bulk's_per_fOhm_m2": 0.556, "over_the_bulk's": 0.703, "quanta_with_the_chemical_potential_shifted_by_eV": {"-0.2": 12.8, "-0.1": 11.8, "+0.1": 10.7, "+0.2": 10.3}}}, "density_of_states_at_the_chemical_potential_per_eV_and_atom_of_the_conductor": 0.387, "the_bulk's_density_of_states": 0.328, "work_function_eV": 4.2, "excess_energy_eV_per_atom": 0.101, "excess_energy_per_nominal_surface_J_m2": 1.1}}, "agreement_on_the_conductance_per_area": {"[10-1]": {"range_across_methods_as_percent_of_their_mean": 1, "it_is": "below the bulk's in every method"}, "[1-21]": {"range_across_methods_as_percent_of_their_mean": 1, "it_is": "below the bulk's in every method"}}, "inside_the_film": {"about": "In r²SCAN. The shares of the conductance along [10-1] weigh each state by its projections on the atoms' spheres, which favour d orbitals.", "layers": 10, "spacings_of_the_top_layers_in_the_bulk_and_here_A": [[2.359, 2.419], [2.359, 2.387], [2.359, 2.365]], "percent_of_the_conductance_by_layer_from_the_top": [["Al3Sc", 12.2], ["Al3Sc", 11.1], ["Al3Sc", 8.8], ["Al3Sc", 8.5], ["Al3Sc", 9.4], ["Al3Sc", 9.4], ["Al3Sc", 8.5], ["Al3Sc", 8.8], ["Al3Sc", 11.1], ["Al3Sc", 12.2]]}, "structure_in_r²SCAN": {"repeat_A": [[5.7793, 0.0, 0.0], [2.8897, 5.0051, 0.0]], "currents'_directions": {"[10-1]": [1.0, 0.0, 0.0], "[1-21]": [0.0, -1.0, 0.0]}, "atoms_A": [["Al", 4.308, 2.487, 7.339], ["Al", 2.89, 0.031, 7.339], ["Al", 1.472, 2.487, 7.339], ["Sc", 0.0, 0.0, 7.497], ["Al", 1.471, 0.849, 9.78], ["Al", 2.89, 3.306, 9.78], ["Al", 4.308, 0.849, 9.78], ["Sc", 5.779, 3.337, 9.85], ["Al", 7.227, 4.172, 12.184], ["Al", 5.779, 1.665, 12.184], ["Al", 4.332, 4.172, 12.184], ["Sc", 2.89, 1.668, 12.187], ["Al", 4.338, 2.505, 14.547], ["Al", 2.89, -0.004, 14.547], ["Al", 1.441, 2.505, 14.547], ["Sc", 0.0, 0.0, 14.558], ["Al", 1.447, 0.835, 16.913], ["Al", 2.89, 3.335, 16.913], ["Al", 4.333, 0.835, 16.913], ["Sc", 5.779, 3.337, 16.922], ["Al", 7.222, 4.17, 19.287], ["Al", 5.779, 1.67, 19.287], ["Al", 4.336, 4.17, 19.287], ["Sc", 2.89, 1.668, 19.278], ["Al", 4.331, 2.501, 21.653], ["Al", 2.89, 0.004, 21.653], ["Al", 1.448, 2.501, 21.653], ["Sc", 0.0, 0.0, 21.642], ["Al", 1.442, 0.833, 24.016], ["Al", 2.89, 3.34, 24.016], ["Al", 4.337, 0.833, 24.016], ["Sc", 5.779, 3.337, 24.013], ["Al", 7.198, 4.156, 26.42], ["Al", 5.779, 1.699, 26.42], ["Al", 4.361, 4.156, 26.42], ["Sc", 2.89, 1.668, 26.35], ["Al", 4.361, 2.518, 28.861], ["Al", 2.89, -0.031, 28.861], ["Al", 1.418, 2.518, 28.861], ["Sc", 0.0, 0.0, 28.703]]}, "run_times": ["r²SCAN relaxation of a bulk crystal, in VASP (4 atoms): 21 s on 16 vCPUs (AMD EPYC).", "r²SCAN bands of a bulk crystal, in VASP (4 atoms): 249 s on 32 vCPUs (Intel Xeon).", "PBEsol relaxation of a bulk crystal, in VASP, 2 runs (4 atoms): 11 to 19 s each on 16 vCPUs (AMD EPYC).", "PBEsol bands of a bulk crystal, in VASP (4 atoms): 132 s on 32 vCPUs (AMD EPYC).", "RPBE relaxation of a bulk crystal, in VASP, 2 runs (4 atoms): 11 to 17 s each on 16 vCPUs (AMD EPYC).", "RPBE bands of a bulk crystal, in VASP (4 atoms): 50 s on 32 vCPUs (AMD EPYC).", "PBEsol relaxation of a film, in VASP, 2 runs (40 atoms): 565 to 1,516 s each on 32 vCPUs (AMD EPYC).", "r²SCAN relaxation of a film, in VASP (40 atoms): 1,202 s on 32 vCPUs (Intel Xeon).", "r²SCAN single point of a film, in VASP, 2 runs (40 atoms): 1,543 to 2,065 s each on 32 vCPUs (AMD EPYC).", "r²SCAN bands of a film, in VASP (40 atoms): 2,196 s on 32 vCPUs (Intel Xeon).", "r²SCAN single point of a bulk crystal, in VASP (4 atoms): 198 s on 16 vCPUs (AMD EPYC).", "PBEsol bands of a film, in VASP (40 atoms): 942 s on 32 vCPUs (AMD EPYC).", "PBEsol single point of a bulk crystal, in VASP (4 atoms): 56 s on 16 vCPUs (AMD EPYC).", "RPBE bands of a film, in VASP (40 atoms): 2,063 s on 32 vCPUs (AMD EPYC).", "RPBE single point of a bulk crystal, in VASP (4 atoms): 57 s on 16 vCPUs (Intel Xeon)."]}